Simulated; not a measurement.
{"formula": "C26H37ClO6SSi", "space_group": "P1", "property": "Bader charges", "method": {"name": "r²SCAN+rVV10, with Bader's analysis of the density", "program": "our DFT code", "known_error": "In our tests on over 100 crystals, our DFT code's and VASP's mean charges of an element differed by 0.01 e in the median, and by about 0.3 e at most, in perchlorates, where our DFT code's match a calculation with all the electrons."}, "notes": ["Sites are numbered by element in the order of the structure's list, and are given only where an element's atoms differ by 0.05 e or more.", "A Bader charge is not an oxidation state: in a salt it's usually smaller, and in an alloy it also counts how the atoms share the space.", "Our own script averages the atoms' charges, and gives any maximum of the density on a bond between two like atoms of a non-metal or metalloid to those atoms.", "The remaining notes are on the crystal's structure and ground state.", "In a crystal of molecules, the gap in r²SCAN+rVV10 was typically 35 to 45% narrower than by G₀W₀ in our tests."], "structure": {"cell": {"a": 8.105, "b": 8.326, "c": 10.372, "alpha": 95.05, "beta": 109.64, "gamma": 91.38}, "sites": [["H", "1a", 0, 0, 0], ["H", "1a", -0.0199, 0.0014, 0.3726], ["H", "1a", 0.0133, 0.9143, 0.6055], ["H", "1a", 0.048, 0.6495, 0.6397], ["H", "1a", 0.0525, 0.4663, 0.8261], ["H", "1a", 0.0881, 0.5713, 0.4893], ["H", "1a", 0.0989, 0.2611, 0.8083], ["H", "1a", 0.1647, 0.7843, 0.2836], ["H", "1a", 0.1829, 0.8239, 0.1267], ["H", "1a", 0.2243, 0.1458, 0.2529], ["H", "1a", 0.2594, 0.4449, 0.703], ["H", "1a", 0.2398, 0.8664, 0.5148], ["H", "1a", 0.3103, 0.0667, 0.7182], ["H", "1a", 0.3352, 0.2394, 0.0651], ["H", "1a", 0.3737, -0.0224, 0.4464], ["H", "1a", 0.4206, 0.2282, 0.3825], ["H", "1a", 0.4691, 0.8843, 0.5975], ["H", "1a", 0.4692, 0.7869, 0.323], ["H", "1a", 0.4673, 0.6356, 0.7793], ["H", "1a", 0.5121, 0.3048, 0.7573], ["H", "1a", 0.5315, 0.3014, 0.1995], ["H", "1a", 0.546, 0.2562, 0.5997], ["H", "1a", 0.6215, 0.1296, 0.7329], ["H", "1a", 0.7017, 0.6423, 0.6755], ["H", "1a", 0.6778, 0.0934, 0.3123], ["H", "1a", 0.7494, 0.258, 0.4414], ["H", "1a", 0.7681, 0.9876, 0.1072], ["H", "1a", 0.7748, 0.4015, 0.0655], ["H", "1a", 0.7692, 0.2123, 0.9683], ["H", "1a", 0.7932, 0.892, 0.4945], ["H", "1a", 0.8219, 0.2498, 0.2984], ["H", "1a", 0.8358, 0.393, 0.9154], ["H", "1a", 0.862, 0.0555, 0.6238], ["H", "1a", 0.8918, 0.5136, 0.516], ["H", "1a", 0.8987, 0.3289, 0.7014], ["H", "1a", 0.9712, 0.8205, 0.7906], ["H", "1a", 0.9473, 0.6122, 0.0563], ["Si", "1a", 0.15, 0.2229, 0.5316], ["C", "1a", 0.0326, 0.5417, 0.5674], ["C", "1a", 0.039, 0.3613, 0.751], ["C", "1a", 0.0756, 0.5874, 0.1249], ["C", "1a", 0.1231, 0.402, 0.6451], ["C", "1a", 0.1183, 0.4354, 0.146], ["C", "1a", 0.1975, 0.7298, 0.1957], ["C", "1a", 0.2868, 0.2545, 0.3215], ["C", "1a", 0.2983, 0.3906, 0.2353], ["C", "1a", 0.3395, 0.1036, 0.6284], ["C", "1a", 0.3556, 0.9495, 0.542], ["C", "1a", 0.3905, 0.6877, 0.2515], ["C", "1a", 0.4, 0.5385, 0.3279], ["C", "1a", 0.4026, 0.341, 0.1396], ["C", "1a", 0.4324, 0.4769, 0.0621], ["C", "1a", 0.4772, 0.6473, 0.1421], ["C", "1a", 0.5141, 0.2049, 0.6825], ["C", "1a", 0.5859, 0.7116, 0.8281], ["C", "1a", 0.6081, 0.8081, 0.9501], ["C", "1a", 0.7179, 0.7163, 0.7708], ["C", "1a", 0.7564, 0.9119, 0.0137], ["C", "1a", 0.7903, 0.1763, 0.3704], ["C", "1a", 0.8375, 0.33, 0.0038], ["C", "1a", 0.8675, 0.8181, 0.834], ["C", "1a", 0.8855, 0.9174, 0.9536], ["C", "1a", 0.902, -0.0192, 0.5486], ["C", "1a", 0.9476, 0.0836, 0.4488], ["O", "1a", 0.0128, 0.3017, 0.0859], ["O", "1a", 0.1907, 0.3069, 0.4055], ["O", "1a", 0.2733, 0.7657, 0.9158], ["O", "1a", 0.4371, 0.4547, 0.9469], ["O", "1a", 0.4622, 0.9577, 0.111], ["O", "1a", 0.4862, 0.5369, 0.4478], ["S", "1a", 0.4399, 0.8087, 0.0225], ["Cl", "1a", 0.71, 0.6466, 0.2334]], "relaxed_in": "r²SCAN+rVV10", "starting_structure": "a measured one from the Crystallography Open Database"}, "values": {"mean_charges_e": {"H": 0.03, "Si": 2.98, "C": 0.05, "O": -1.28, "S": 2.62, "Cl": -0.22}, "charges_of_unlike_sites_e": {"H1": 0.07, "H2": -0.02, "H3": 0.0, "H4": 0.0, "H5": 0.01, "H6": 0.01, "H7": -0.01, "H8": 0.03, "H9": 0.05, "H10": 0.03, "H11": 0.01, "H12": 0.0, "H13": -0.01, "H14": 0.09, "H15": -0.02, "H16": 0.03, "H17": 0.02, "H18": 0.08, "H19": 0.11, "H20": 0.02, "H21": 0.08, "H22": 0.0, "H23": -0.01, "H24": 0.1, "H25": 0.02, "H26": 0.0, "H27": 0.09, "H28": 0.04, "H29": 0.06, "H30": 0.0, "H31": 0.0, "H32": 0.05, "H33": 0.0, "H34": 0.0, "H35": -0.01, "H36": 0.09, "H37": 0.06, "C1": -0.01, "C2": -0.01, "C3": 0.0, "C4": -0.68, "C5": 0.46, "C6": 0.03, "C7": 0.58, "C8": 0.04, "C9": -0.67, "C10": -0.02, "C11": 0.01, "C12": 1.06, "C13": -0.04, "C14": 1.08, "C15": -0.02, "C16": -0.02, "C17": 0.0, "C18": -0.22, "C19": -0.02, "C20": -0.02, "C21": -0.04, "C22": 0.44, "C23": -0.03, "C24": -0.03, "C25": -0.02, "C26": -0.66, "O1": -1.16, "O2": -1.42, "O3": -1.36, "O4": -1.17, "O5": -1.37, "O6": -1.17}, "mean_basin_volumes_Å3": {"H": 6.9, "Si": 4.2, "C": 9.3, "O": 17.1, "S": 6.8, "Cl": 29.0}}, "ground_state": {"method": "r²SCAN+rVV10", "program": "our DFT code", "energy_above_hull_meV_per_atom": 223, "magnetic_order": "none"}, "notes_on_the_results": {"notes": ["The basins leave out 3% of the cell, where the density is under 0.001 electrons per bohr³.", "The remaining notes are on the crystal's structure and ground state.", "Its volume ends 5% smaller than in the measured structure from which it began. The calculation leaves out thermal and zero-point expansion."]}, "run_times": {"this_property": ["Our DFT code, r²SCAN+rVV10 single point with Bader charges (72 atoms, 72 k-points): 55 s on 16 vCPUs (AMD EPYC)."]}}